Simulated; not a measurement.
{"material": "amorphous Hf₄₄Al₂₉Si₁₇Zr₁₀ oxynitride with 19% N", "nominal_atomic_percent": {"Al": 10.76, "Hf": 16.33, "N": 11.95, "O": 50.93, "Si": 6.31, "Zr": 3.71}, "how_its_cells_were_made": "The learned potential PET-MAD-S 1.6 cooled 6 melts of about 99 atoms (starting temperature 4000 to 4500 K) at 89 to 99 K/ps, with its pressure corrected to DFT's, to 45% of their starting temperature, and then to 300 K in a few ps. VASP, in r²SCAN+rVV10 without spin, then relaxed each glass's atoms and volume at 0 K. Springs kept the hot anions from pairing. So fast a quench leaves more disorder than a real glass has, and the composition may really crystallise or unmix.", "cell": "Number 1 of 6. One cell's values scatter about the glass's.", "atoms_in_the_cell": {"Al": 10, "Hf": 16, "N": 12, "O": 49, "Si": 6, "Zr": 4}, "structure": {"method": "A learned potential's quench, last relaxed in r²SCAN+rVV10 by our DFT code.", "cubic_cell_side_angstrom": 10.535, "positions_angstrom": {"Al": [[5.16, 10.36, 9.55], [2.49, 8.54, 8.5], [1.77, 3.18, 4.2], [4.77, 7.34, 8.3], [7.91, 7.2, 8.81], [7.77, 1.23, 8.69], [4.29, 1.53, 3.19], [8.98, 3.73, 3.57], [1.69, 7.8, 1.0], [3.45, 3.93, 6.52]], "Hf": [[1.13, 0.07, 4.18], [9.4, 5.38, 6.89], [6.48, 9.68, 1.94], [3.38, 2.82, 10.45], [8.71, 0.97, 2.62], [9.33, 2.16, 6.39], [1.83, 6.3, 5.97], [7.23, 6.04, 2.89], [6.64, 3.19, 1.2], [0.55, 4.29, 1.61], [6.63, 3.62, 5.24], [3.25, 5.96, 3.08], [10.35, 9.68, 8.39], [5.37, 6.35, 0.55], [9.02, 8.36, 5.63], [5.63, 3.08, 8.44]], "N": [[4.4, 1.43, 8.94], [3.6, 7.52, 1.58], [1.54, 7.67, 9.75], [9.07, 8.44, 9.47], [2.96, 7.13, 7.42], [2.08, 9.61, 1.65], [4.5, 10.05, 3.13], [7.55, 2.85, 9.68], [0.17, 0.75, 2.48], [3.72, 5.47, 5.24], [8.69, 4.03, 5.48], [7.11, 2.01, 6.97]], "O": [[0.39, 1.22, 5.57], [1.76, 4.06, 5.75], [6.82, 1.18, 1.66], [4.79, 9.82, 0.66], [5.65, 7.04, 6.86], [7.33, 10.07, 3.7], [4.51, 2.39, 1.64], [5.35, 4.1, 6.75], [8.39, 1.74, 4.5], [2.43, 4.16, 2.86], [5.55, 2.01, 4.4], [1.25, 6.18, 1.87], [8.8, 2.83, 1.91], [0.19, 3.38, 3.48], [5.09, 5.46, 2.42], [8.33, 5.42, 8.82], [6.37, 5.71, 4.8], [4.68, 7.78, 4.51], [1.86, 10.18, 8.14], [9.35, 5.35, 2.71], [7.13, 3.92, 3.24], [10.01, 4.22, 10.46], [9.59, 3.51, 7.95], [0.07, 10.24, 10.52], [1.85, 7.14, 4.1], [6.28, 7.35, 9.43], [10.35, 8.08, 1.46], [8.43, 9.79, 1.33], [2.61, 1.64, 3.8], [0.72, 5.61, 7.64], [9.42, 0.91, 8.15], [2.72, 9.69, 5.23], [4.08, 6.28, 9.58], [6.5, 7.67, 1.78], [10.38, 9.04, 4.19], [0.09, 8.61, 6.82], [3.33, 3.93, 8.35], [8.3, 7.1, 7.05], [7.14, 5.24, 0.95], [5.03, 10.07, 5.91], [8.14, 9.95, 6.36], [8.37, 7.43, 3.87], [4.25, 9.14, 8.58], [10.28, 6.42, 5.34], [2.14, 4.37, 0.2], [5.21, 3.92, 10.29], [6.84, 10.49, 9.34], [3.48, 2.14, 6.34], [1.89, 1.6, 0.45]], "Si": [[9.51, 9.0, 0.43], [5.08, 6.47, 5.5], [1.11, 0.37, 1.15], [3.69, 9.2, 1.77], [4.2, 9.33, 4.68], [8.85, 3.95, 9.39]], "Zr": [[3.47, 0.48, 7.18], [2.11, 5.77, 9.12], [10.42, 7.1, 3.32], [6.79, 0.5, 5.42]]}}, "density": {"method": "The volume that VASP's r²SCAN+rVV10 gave after the learned potential's quench.", "known_error": "It was 4% from the measured density (root mean square) in 45 oxide glasses and dense films.", "g_per_cm3": 6.55}, "thermal_conductivity": {"method": "Calculated by the harmonic theory of Allen and Feldman, in r²SCAN+rVV10 without spin, by our plane-wave PAW DFT code. That relaxed the cell's atoms again at its volume, to 0.003 eV/Å, and found its force constants by perturbation theory, at 500 eV and Γ. They were interpolated to 4×4×4 wavevectors, with the long-ranged forces of the Born charges. A mode's diffusivity sums its couplings to the others by the heat flux, and we gave that sum's delta function a Gaussian's standard deviation of 1.4 meV, which is four spacings of the lower half of the modes. The modes have Bose–Einstein statistics, and the structure is frozen at every temperature. Anharmonicity, the long free paths of sound waves, any electrons' heat and a film's interfaces are left out.", "known_error": "It usually reads low, and it failed its check on films. For about 55 bulk oxide glasses at room temperature, it gave a median 0.8 of the measured value, and 0.65 to 1.1 for eight in ten. About a quarter of those were measured as diffusivities, which we multiplied by our own heat capacities. For 19 oxide and nitride films the median was 0.8 too, but that range was 0.5 to 1.6, and it predicted the changes between one laboratory's films no better than assuming none. In–Zn and In–Ga–Zn oxides read 0.45 to 0.75, and no oxide of Hf or Zr could be checked. Other temperatures are nearly unchecked, and the cold values can be much lower still, as Si₃N₄'s was at 100 K.", "at_300_k_w_per_m_k": 0.832, "along_x_y_and_z_at_300_k_w_per_m_k": [0.822, 0.855, 0.82], "by_temperature_w_per_m_k": {"100 K": 0.37, "150 K": 0.533, "200 K": 0.662, "250 K": 0.76, "300 K": 0.832, "400 K": 0.926, "500 K": 0.98, "600 K": 1.01}}, "dielectric_response": {"method": "Perturbation theory in r²SCAN+rVV10 by our DFT code, on a shifted 2×2×2 mesh, with the ions' part from the harmonic modes at Γ. One soft mode can dominate that part in a cell.", "known_error": "These weren't themselves checked against measurements. In 356 oxide cells both constants were a median 2% above those of a method in VASP, whose static constant erred by about 25% against measured oxides. That one was 1.6 to 1.8 times too high for five of nine films with much La or Zr, and only 0.4 to 0.6 of the four highest measured constants, those of Nb₂O₅, SrTa₂O₆, LaLuO₃ and a bismuth borate.", "electronic_dielectric_constant": 4.14, "static_dielectric_constant": 16.1, "mean_born_charges_e": {"Al": 2.86, "Hf": 4.78, "N": -2.64, "O": -2.32, "Si": 3.5, "Zr": 4.89}}, "run_times": ["r²SCAN+rVV10 relaxation, perturbation theory with a field and Allen–Feldman sums in our DFT code (97 atoms): 586 s on 16 vCPUs (AMD EPYC)."]}